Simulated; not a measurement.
{"formula": "In2ThSnTe4", "space_group": "P2/m", "property": "electric field gradients and quadrupole couplings", "method": {"name": "r²SCAN+rVV10", "program": "dft", "known_error": "In our tests on 74 crystals, 83 quadrupole couplings of various elements lay typically 10% from the measured ones, and within 25% four times in five, though small ones can be far off."}, "notes": ["The gradients are for atoms at rest. Vzz is the tensor's principal value of largest size. A coupling is the size of eQVzz/h, for the isotope's tabulated quadrupole moment Q (Stone, IAEA, INDC(NDS)-0833, 2021). A site's number counts its element's sites in the structure's order.", "Spin–orbit coupling is left out, which can move the gradients at and beside In, Th, Sn and Te. In our tests it moved some heavy elements' by next to nothing, and Bi's in Bi₂Se₃ by over half.", "We haven't compared a gradient at Th with measurement, so the known error doesn't cover it."], "caution": "Some of these results are doubtful; see the notes after them.", "structure": {"cell": {"a": 7.862, "b": 4.513, "c": 8.245, "beta": 107.96}, "sites": [["In", "1a", 0, 0, 0], ["In", "1e", 0.5, 0.5, 0], ["Th", "1f", 0, 0.5, 0.5], ["Sn", "1g", 0.5, 0, 0.5], ["Te", "2m", 0.2379, 0, 0.7283], ["Te", "2n", 0.2496, 0.5, 0.2717]], "relaxed_in": "r²SCAN+rVV10", "starting_structure": "a calculated one from the Alexandria database"}, "values": {"sites": {"In1": {"Vzz_1e21_V_per_m2": -1.31, "asymmetry": 0.88, "Vzz_axis": "at 84° to its shortest bond (to Te)", "isotope": "115In", "quadrupole_coupling_size_MHz": 24.4, "highest_NQR_line_MHz": 3.79}, "In2": {"Vzz_1e21_V_per_m2": -1.75, "asymmetry": 0.16, "Vzz_axis": "at 75° to its shortest bond (to Te)", "isotope": "115In", "quadrupole_coupling_size_MHz": 32.8, "highest_NQR_line_MHz": 5.45}, "Th": {"Vzz_1e21_V_per_m2": -9.22, "asymmetry": 0.44, "isotope": "229Th", "quadrupole_coupling_size_MHz": 694, "highest_NQR_line_MHz": 201}, "Sn": {"Vzz_1e21_V_per_m2": 4.36, "asymmetry": 0.17}, "Te1": {"Vzz_1e21_V_per_m2": 10.9, "asymmetry": 0.4}, "Te2": {"Vzz_1e21_V_per_m2": -15.6, "asymmetry": 0.15}}}, "ground_state": {"method": "r²SCAN+rVV10", "program": "dft", "energy_above_hull_meV_per_atom": 94, "magnetic_order": "none"}, "notes_on_the_results": {"notes": ["By Löwdin's projections, In1's p orbital along the axis of Vzz holds 0.43 electrons, and the two across it 0.40 each on average; In2's p orbital along the axis of Vzz holds 0.39 electrons, and the two across it 0.35 each on average. These counts move charge from anions to cations, so they compare only between sites with like neighbours, and to about 0.03 electron. In our tests an imbalance of under 0.2 electron followed the gradient poorly.", "Where the asymmetry is near 1, Vzz's sign and axis say little.", "The remaining notes are on the crystal's structure and ground state.", "In r²SCAN+rVV10, a gap as narrow as this crystal's is often half the real one, or less."]}, "run_times": {"this_property": ["r²SCAN+rVV10 single point with electric field gradients (8 atoms, 140 k-points): 26 s on 4 vCPUs (Intel Xeon).", "r²SCAN+rVV10 single point (8 atoms, 140 k-points): 69 s on 4 vCPUs (Intel Xeon).", "Together these used 6.3 vCPU-minutes."]}}